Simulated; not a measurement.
{"material": "P2₁3 PtAl(110) on Pnnm PtGe₂(110)", "family": "joints between two conductors", "design": {"substrate": "PtGe2", "film": "PtAl", "fit": 1}, "method": "One abrupt interface between two stoichiometric slabs in vacuum, at 0 K, with the film strained to the substrate. Indices are on the axes of each space group's standard setting. Each crystal was relaxed beforehand in r²SCAN+rVV10 in VASP. The learned potential PET-MAD ranked its faces and endings, and with D3 chose the arrangement, and but for magnetic metals and some other magnets set the film's thinning and inner displacements and each slab's far face, which DFT holds as they are. r²SCAN+rVV10 in our DFT code (PAW, 480 eV, dipole correction) relaxed up to 6 Å on each side of the interface, and the same atoms of each slab alone, for up to three pairs of endings. The values are those of the pair with the highest work of separation less the cost of its two cuts, which is the potential's less what the bare slabs gain in DFT.", "check_against_measurements": {"summary": "The works were compared with published values for 30 pairs. The 6 pairs of solid elements, whose values rest on estimated surface energies, were 0.27 J/m² off (root mean square), but the 24 of a metal on a carbide, nitride or boride, mostly measured as liquid drops and then raised by 28% (the median by which the solid metals' calculated surface energies exceed their liquids' measured surface tensions), were 1.3 J/m² too high on average, and their differences hardly beat predicting none (1.15 against 1.26 J/m²). The work functions of 41 faces, nearly all of elements, were 0.31 eV off, and 0.11 eV too low on average. Works between other compounds, and the distance, are unchecked. About a fifth of the library was added after this comparison: most of its magnets, ordered alloys and semimetals, every crystal of over 24 atoms, and those with Pr, Nd or a noble gas.", "properties": {"work of separation": {"bar": "missed, with an error in a change of 1.18 J/m², against a bar of 0.45 and 1.44 for predicting no change", "least_change_taken_as_resolved": "1.45 J/m²"}, "contact potential": {"bar": "missed, with an error in a change of 0.41 eV, against a bar of 0.30 and 0.82 for predicting no change", "least_change_taken_as_resolved": "0.45 eV"}}}, "warnings": ["Nothing tests how far the two crystals would react in time, or whether this interface could be grown. Other faces, endings or oxygen contents can give very different values."], "caution": "Some of these results are doubtful; see the notes after them.", "substrate": {"formula": "PtGe2", "space_group": "Pnnm", "lattice_lengths_A": [5.759, 6.216, 2.939], "face": "(110)", "cells_in_the_ending": 1, "outer_planes_before_relaxing": "Ge, Ge at 1.1 Å, Pt₂ at 1.9 Å, Ge at 2.8 Å", "on_the_relaxed_bare_face": "each element's outermost atom lies at a depth of 0.0 Å for Ge and 1.3 Å for Pt", "bare_work_function_eV": 4.47}, "film": {"formula": "PtAl", "space_group": "P2_13", "lattice_lengths_A": [4.869, 4.869, 4.869], "face": "(110)", "cells_in_the_ending": 1, "outer_planes_before_relaxing": "PtAl, Pt at 0.7 Å, Pt at 1.1 Å, PtAl at 1.7 Å", "on_the_relaxed_bare_face": "each element's outermost atom lies at a depth of 0.0 Å for Al and 0.2 Å for Pt", "note": "The lattice lengths are the unstrained crystal's, and the bare levels the strained film's.", "bare_work_function_eV": 4.82}, "fit": "3 cells of PtAl(110) on 4 of PtGe₂(110), with [1-11] along [1-10], in 99.6 Å² and 168 atoms; the film is strained by +0.5% and −1.5% in the plane and +0.6% along its normal", "values": {"work_of_separation_J_per_m2": 2.4, "shortest_distance_across_A": 2.41, "contact_potential_eV": 0.35}, "standard_errors": {"work_of_separation_J_per_m2": 0.08, "contact_potential_eV": 0.04, "shortest_distance_across_A": 0.01}, "definitions": {"work_of_separation_J_per_m2": "The energy to part the interface into two relaxed slabs, with the film still strained.", "shortest_distance_across_A": "The shortest distance between an atom of the substrate and one of the film.", "contact_potential_eV": "The film's work function less the substrate's, on the bare faces that join.", "standard_errors": "Rough allowances for tied endings, a field in a slab, charge in r²SCAN's bands or a semimetal's gap on the k-mesh. They aren't statistical, and leave out the method's own error."}, "search": ["the learned potential PET-MAD, with D3's dispersion, relaxed 48 placings of 3 pairs of endings, and has a work of separation of 2.63 J/m² for this one", "PtGe₂ ends, before relaxing and in one cell of its face, in Ge, Ge at 1.1 Å, Pt₂ at 1.9 Å, Ge at 2.8 Å", "PtAl ends, before relaxing and in one cell of its face, in PtAl, Pt at 0.7 Å, Pt at 1.1 Å, PtAl at 1.7 Å", "PtAl is chiral, and the search may have laid it in either hand"], "other_endings": ["in the same DFT with PtAl ending in Pt, PtAl at 0.7 Å, Al at 1.3 Å, Al at 1.7 Å, which ranks 0.07 J/m² behind: contact potential +0.44 eV and work of separation 2.25 J/m², with a bare work function of 4.91 eV for PtAl and Pt–Ge nearest across (its joined cell's furthest atom, of Ge, moved 1.29 Å; less sure, for a rearranged joined cell)", "in the same DFT with PtAl ending in Al, PtAl at 0.6 Å, Pt at 1.3 Å, Pt at 1.7 Å, which ranks 0.17 J/m² behind: contact potential +0.27 eV and work of separation 2.01 J/m², with a bare work function of 4.73 eV for PtAl and Pt–Ge nearest across (its joined cell's furthest atom, of Ge, moved 2.78 Å; less sure, for a rearranged joined cell)", "another pair of endings ties with the first, in this ranking or in the potential's alone, so its values could have come first"], "bonding": "shortest distance across 2.41 Å (Pt–Ge, the film's atom first); contacts within 1.17 times their covalent radii and 0.7 Å of both atoms' shortest: Pt–Ge 18.1 per nm² at 2.41–2.82 Å, Al–Ge 4.0 per nm² at 2.57–2.73 Å, Al–Pt 3.0 per nm² at 2.61–2.99 Å, Pt–Pt 3.0 per nm² at 2.81–2.99 Å", "structure": {"cell_A": [[0.0, 8.474, 0.0], [-11.754, 0.0, 0.0], [0.0, 0.0, 40.32]], "symbols": "Ge Ge Pt Pt Ge Ge Ge Ge Pt Pt Ge Ge Ge Ge Pt Pt Ge Ge Ge Ge Pt Pt Ge Ge Ge Ge Pt Pt Ge Ge Ge Ge Pt Pt Ge Ge Ge Ge Pt Pt Ge Ge Ge Ge Pt Pt Ge Ge Ge Ge Pt Pt Ge Ge Ge Ge Pt Pt Ge Ge Ge Ge Pt Pt Ge Ge Ge Ge Pt Pt Ge Ge Al Al Pt Al Pt Pt Pt Al Al Al Pt Al Pt Pt Pt Al Al Al Pt Al Pt Pt Pt Al Al Al Pt Al Pt Pt Pt Al Al Al Pt Al Pt Pt Pt Al Al Al Pt Al Pt Pt Pt Al Al Al Pt Al Pt Pt Pt Al Al Al Pt Al Pt Pt Pt Al Al Al Pt Al Pt Pt Pt Al Al Al Pt Al Pt Pt Pt Al Al Al Pt Al Pt Pt Pt Al Al Al Pt Al Pt Pt Pt Al", "substrate_atoms": 72, "positions_from_the_learned_potential_A": [[-8.81, 5.33, 7.44], [-7.35, 1.19, 8.18], [-8.82, 7.73, 8.86], [-7.34, 3.56, 8.86], [-7.35, 5.91, 9.81], [-8.82, 2.86, 10.78], [-8.81, 0.4, 11.1], [-7.35, 5.8, 12.28], [-8.82, 3.91, 13.06], [-7.35, 8.15, 13.06], [-7.35, 2.02, 13.84], [-8.84, 7.49, 15.05], [-8.84, 4.99, 15.34], [-7.16, 1.97, 16.28], [-8.86, 0.36, 17.18], [-7.28, 4.29, 17.22], [-7.63, 6.63, 17.97], [-8.75, 2.72, 18.41], [-5.88, 5.33, 7.44], [-4.41, 1.19, 8.18], [-5.88, 7.73, 8.86], [-4.41, 3.56, 8.86], [-4.41, 5.91, 9.81], [-5.88, 2.86, 10.78], [-5.88, 0.4, 11.1], [-4.41, 5.8, 12.28], [-5.88, 3.91, 13.06], [-4.41, 8.15, 13.06], [-4.4, 2.02, 13.9], [-5.88, 7.42, 14.99], [-5.85, 4.98, 15.31], [-4.38, 1.84, 16.4], [-5.95, 8.46, 17.22], [-4.39, 4.26, 17.23], [-4.46, 6.55, 18.12], [-6.21, 0.93, 19.43], [-2.94, 5.33, 7.44], [-1.47, 1.19, 8.18], [-2.94, 7.73, 8.86], [-1.47, 3.56, 8.86], [-1.47, 5.91, 9.81], [-2.94, 2.86, 10.78], [-2.94, 0.4, 11.1], [-1.47, 5.8, 12.28], [-2.94, 3.91, 13.06], [-1.47, 8.15, 13.06], [-1.47, 2.01, 13.93], [-2.94, 7.48, 15.06], [-2.97, 5.0, 15.3], [-1.48, 1.89, 16.42], [-2.89, 0.01, 17.38], [-1.47, 4.29, 17.11], [-1.29, 6.6, 17.95], [-3.87, 2.73, 19.04], [-11.75, 5.33, 7.44], [-10.28, 1.19, 8.18], [-0.0, 7.73, 8.86], [-10.28, 3.56, 8.86], [-10.29, 5.91, 9.81], [-11.75, 2.86, 10.78], [-11.75, 0.4, 11.1], [-10.28, 5.8, 12.28], [0.0, 3.91, 13.06], [-10.28, 8.15, 13.06], [-10.29, 2.03, 13.87], [-11.73, 7.5, 15.06], [-11.71, 5.03, 15.29], [-10.49, 2.04, 16.32], [-11.65, 0.06, 17.35], [-10.34, 4.36, 17.25], [-10.17, 6.6, 18.58], [-0.98, 3.36, 19.32], [-0.82, 3.37, 32.88], [-3.95, 3.18, 32.57], [-10.21, 7.93, 32.11], [-0.83, 0.31, 31.98], [-3.11, 7.9, 31.5], [-2.18, 2.21, 30.99], [-0.63, 6.79, 30.25], [-4.52, 1.34, 30.25], [-10.8, 0.3, 29.64], [-2.0, 0.26, 29.24], [-0.4, 2.21, 28.57], [-2.83, 3.1, 28.56], [-5.16, 2.21, 27.9], [-0.26, 7.88, 27.5], [-2.6, 1.15, 26.85], [-2.59, 6.99, 26.84], [-1.03, 3.1, 26.2], [-3.96, 3.09, 25.77], [-10.22, 7.87, 25.08], [-0.87, 0.27, 25.12], [-3.18, 7.88, 24.47], [-2.21, 2.23, 24.06], [-0.61, 6.8, 23.36], [-4.55, 1.37, 23.46], [-10.8, 0.19, 22.6], [-1.92, 0.25, 22.32], [-0.37, 2.17, 21.76], [-2.8, 3.15, 21.68], [-5.16, 2.37, 21.12], [-0.2, 7.63, 20.14], [-2.21, 1.22, 19.91], [-2.72, 7.18, 20.07], [-4.74, 0.54, 32.88], [-7.86, 0.35, 32.57], [-2.37, 5.1, 32.11], [-4.75, 5.96, 31.98], [-7.03, 5.07, 31.5], [-6.1, 7.86, 30.99], [-4.55, 3.97, 30.25], [-8.44, 6.99, 30.25], [-2.96, 5.94, 29.64], [-5.92, 5.91, 29.24], [-4.32, 7.86, 28.57], [-6.74, 0.28, 28.56], [-9.08, 7.86, 27.9], [-4.17, 5.05, 27.5], [-6.52, 6.8, 26.85], [-6.51, 4.17, 26.84], [-4.95, 0.27, 26.2], [-7.88, 0.27, 25.77], [-2.38, 5.05, 25.1], [-4.78, 5.93, 25.13], [-7.13, 5.05, 24.46], [-6.16, 7.84, 24.1], [-4.54, 3.99, 23.4], [-8.5, 6.96, 23.34], [-3.03, 5.93, 22.69], [-5.88, 5.87, 22.3], [-4.32, 7.93, 21.79], [-6.8, 0.24, 21.84], [-9.08, 7.75, 20.88], [-4.19, 5.06, 20.29], [-6.35, 6.95, 20.06], [-6.66, 4.29, 19.75], [-8.66, 6.19, 32.88], [-0.03, 6.0, 32.57], [-6.29, 2.28, 32.11], [-8.66, 3.14, 31.98], [-10.95, 2.25, 31.5], [-10.02, 5.03, 30.99], [-8.47, 1.14, 30.25], [-0.6, 4.16, 30.25], [-6.88, 3.12, 29.64], [-9.84, 3.09, 29.24], [-8.24, 5.03, 28.57], [-10.66, 5.93, 28.56], [-1.24, 5.04, 27.9], [-8.09, 2.23, 27.5], [-10.44, 3.97, 26.85], [-10.43, 1.34, 26.84], [-8.86, 5.92, 26.2], [-0.04, 5.92, 25.77], [-6.3, 2.22, 25.14], [-8.73, 3.11, 25.14], [-11.05, 2.22, 24.46], [-10.06, 5.06, 24.05], [-8.53, 1.13, 23.42], [-0.65, 4.19, 23.4], [-6.93, 3.12, 22.8], [-9.81, 3.11, 22.38], [-8.23, 5.01, 21.63], [-10.66, 5.86, 21.56], [-1.3, 5.11, 21.05], [-8.05, 2.15, 20.68], [-10.45, 3.74, 20.01], [-10.51, 1.18, 19.87]], "relaxed_positions_A": [[-8.81, 5.33, 7.44], [-7.35, 1.19, 8.18], [-8.82, 7.73, 8.86], [-7.34, 3.56, 8.86], [-7.35, 5.91, 9.81], [-8.82, 2.86, 10.78], [-8.81, 0.4, 11.1], [-7.35, 5.8, 12.28], [-8.82, 3.91, 13.06], [-7.35, 8.15, 13.06], [-7.34, 2.02, 13.86], [-8.83, 7.52, 15.03], [-8.84, 5.01, 15.35], [-7.17, 1.95, 16.31], [-8.88, 0.35, 17.17], [-7.28, 4.31, 17.23], [-7.67, 6.65, 17.95], [-8.73, 2.73, 18.42], [-5.88, 5.33, 7.44], [-4.41, 1.19, 8.18], [-5.88, 7.73, 8.86], [-4.41, 3.56, 8.86], [-4.41, 5.91, 9.81], [-5.88, 2.86, 10.78], [-5.88, 0.4, 11.1], [-4.41, 5.8, 12.28], [-5.88, 3.91, 13.06], [-4.41, 8.15, 13.06], [-4.39, 2.02, 13.93], [-5.87, 7.43, 14.99], [-5.87, 4.98, 15.31], [-4.38, 1.84, 16.44], [-5.93, 8.44, 17.25], [-4.38, 4.28, 17.23], [-4.45, 6.56, 18.11], [-6.21, 0.92, 19.44], [-2.94, 5.33, 7.44], [-1.47, 1.19, 8.18], [-2.94, 7.73, 8.86], [-1.47, 3.56, 8.86], [-1.47, 5.91, 9.81], [-2.94, 2.86, 10.78], [-2.94, 0.4, 11.1], [-1.47, 5.8, 12.28], [-2.94, 3.91, 13.06], [-1.47, 8.15, 13.06], [-1.47, 2.01, 13.94], [-2.92, 7.47, 15.05], [-2.94, 5.0, 15.3], [-1.46, 1.88, 16.43], [-2.87, -0.01, 17.4], [-1.45, 4.26, 17.13], [-1.28, 6.55, 17.99], [-3.86, 2.79, 19.04], [-11.75, 5.33, 7.44], [-10.28, 1.19, 8.18], [-0.0, 7.73, 8.86], [-10.28, 3.56, 8.86], [-10.29, 5.91, 9.81], [-11.75, 2.86, 10.78], [-11.75, 0.4, 11.1], [-10.28, 5.8, 12.28], [0.0, 3.91, 13.06], [-10.28, 8.15, 13.06], [-10.31, 2.03, 13.88], [-11.74, 7.49, 15.06], [-11.71, 5.01, 15.31], [-10.49, 2.03, 16.34], [-11.65, 0.01, 17.38], [-10.32, 4.35, 17.26], [-10.22, 6.63, 18.54], [-1.0, 3.27, 19.31], [-0.83, 3.37, 32.88], [-3.95, 3.18, 32.57], [-10.22, 7.93, 32.1], [-0.84, 0.31, 31.97], [-3.12, 7.9, 31.5], [-2.19, 2.21, 30.98], [-0.64, 6.79, 30.25], [-4.53, 1.34, 30.24], [-10.8, 0.3, 29.63], [-2.01, 0.26, 29.24], [-0.41, 2.21, 28.57], [-2.83, 3.1, 28.55], [-5.17, 2.21, 27.89], [-0.26, 7.88, 27.49], [-2.61, 1.15, 26.84], [-2.6, 6.99, 26.83], [-1.03, 3.1, 26.19], [-3.97, 3.09, 25.76], [-10.22, 7.86, 25.08], [-0.88, 0.27, 25.11], [-3.2, 7.88, 24.48], [-2.23, 2.24, 24.04], [-0.61, 6.8, 23.33], [-4.57, 1.36, 23.44], [-10.8, 0.21, 22.62], [-1.94, 0.26, 22.32], [-0.39, 2.19, 21.76], [-2.82, 3.17, 21.68], [-5.19, 2.38, 21.1], [-0.2, 7.73, 20.26], [-2.3, 1.2, 19.94], [-2.7, 7.17, 20.08], [-4.75, 0.54, 32.88], [-7.87, 0.35, 32.57], [-2.38, 5.1, 32.1], [-4.75, 5.96, 31.97], [-7.04, 5.07, 31.5], [-6.11, 7.86, 30.98], [-4.55, 3.97, 30.25], [-8.45, 6.99, 30.24], [-2.97, 5.94, 29.63], [-5.93, 5.91, 29.24], [-4.33, 7.86, 28.57], [-6.75, 0.28, 28.55], [-9.08, 7.86, 27.89], [-4.18, 5.05, 27.49], [-6.53, 6.8, 26.84], [-6.51, 4.17, 26.83], [-4.95, 0.27, 26.19], [-7.88, 0.27, 25.76], [-2.37, 5.05, 25.1], [-4.8, 5.93, 25.12], [-7.14, 5.04, 24.46], [-6.16, 7.84, 24.08], [-4.54, 4.0, 23.39], [-8.5, 6.96, 23.33], [-3.01, 5.94, 22.7], [-5.88, 5.88, 22.29], [-4.33, 7.93, 21.77], [-6.83, 0.23, 21.84], [-9.08, 7.74, 20.86], [-4.2, 5.08, 20.31], [-6.38, 6.93, 20.04], [-6.67, 4.28, 19.76], [-8.67, 6.19, 32.88], [-0.04, 6.0, 32.57], [-6.3, 2.28, 32.1], [-8.67, 3.14, 31.97], [-10.96, 2.25, 31.5], [-10.03, 5.03, 30.98], [-8.47, 1.14, 30.25], [-0.61, 4.16, 30.24], [-6.88, 3.12, 29.63], [-9.85, 3.09, 29.24], [-8.25, 5.03, 28.57], [-10.67, 5.93, 28.55], [-1.25, 5.04, 27.89], [-8.1, 2.23, 27.49], [-10.44, 3.97, 26.84], [-10.43, 1.34, 26.83], [-8.87, 5.92, 26.19], [-0.05, 5.92, 25.76], [-6.3, 2.22, 25.15], [-8.74, 3.11, 25.13], [-11.07, 2.21, 24.48], [-10.06, 5.07, 24.02], [-8.54, 1.14, 23.43], [-0.64, 4.19, 23.38], [-6.94, 3.13, 22.8], [-9.83, 3.12, 22.38], [-8.25, 5.0, 21.61], [-10.67, 5.86, 21.55], [-1.31, 5.11, 20.99], [-8.07, 2.14, 20.7], [-10.47, 3.72, 20.0], [-10.48, 1.18, 19.84]], "largest_force_eV_per_A": 0.015}, "notes_on_the_results": {"warnings": ["The joined cell has rearranged, moving an atom of Ge in PtGe₂ by 2.6 Å, and another search could end elsewhere.", "The crystals have begun to react or mix, and the values include that. These atoms have lost at least half of their shortest bonds to their own crystal, and are bonded to the other: 3 Ge of PtGe₂ (from Pt to Pt)."]}, "run_times": ["structure search with the learned potential PET-MAD and D3 (168 atoms): 368 s on 16 vCPUs (AMD EPYC).", "r²SCAN+rVV10 relaxation of a slab in our DFT code, 7 runs (72 to 168 atoms): 91 to 833 s each on 16 vCPUs (AMD EPYC).", "r²SCAN+rVV10 single point of a slab in our DFT code, 3 runs (168 atoms): 247 to 311 s each on 60 vCPUs (AMD EPYC, Intel Xeon).", "r²SCAN+rVV10 single point of a slab in our DFT code, 4 runs (72 to 96 atoms): 83 to 113 s each on 16 vCPUs (AMD EPYC, Intel Xeon)."]}